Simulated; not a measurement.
{"property": "capture of carriers at a defect's level", "host": "wurtzite GaN", "formula": "GaN", "space_group": "P6_3mc", "defect": "O on a site of N next to a vacancy of Ga", "symbol": "O_N–v_Ga", "level": "(+1/0)", "series": ["Capture at the levels of O_N–v_Ga in wurtzite GaN", "Capture at the (+1/0) level of O_N in wurtzite GaN, alone and with a neighbouring defect", "Capture at the (+1/0) level of v_Ga in wurtzite GaN, alone and with a neighbouring defect"], "method": "Every value is calculated by DFT, and not measured, in our plane-wave PAW DFT code. Each is under its method's name: the screened hybrid HSE06; DD-r²SCAN, which is r²SCAN with a share of 1/ε∞ = 0.184 of unscreened exact exchange; the middle-range hybrid HISS; or plain r²SCAN, whose gap is too narrow. The cell has 156 sites, on r²SCAN's lattice, with one mean-value k-point and smooth cutoffs centred on 510 eV (HSE06 and HISS) and 540 eV (DD-r²SCAN and r²SCAN). Each charge's start came from a search of many sites, shapes and spins in r²SCAN and HSE06, on an earlier build. HSE06 relaxed those starts. To find two states that a downhill path joins, one charge's structure is then given the other charge and relaxed. Each method relaxed both states at those spins, and followed each along the line through the minima, with closed shells kept unpolarised. Lower electronic states were searched for at both minima's structures, and not at the other points. The points take a looser SCF tolerance than the default, which moved a test's energy by under 0.2 meV. Where the carrier leaves its orbital on the defect, the difference of the two curves is extended as a straight line. Levels have Kumagai and Oba's correction (Phys. Rev. B 89, 195205), and count from that method's own band edges. The ions beyond the cell are added, as a second vibration that a point charge displaces, to the relaxation energies, Huang–Rhys factors, light, barriers and cross-sections. Cross-sections follow Alkauskas, Yan and Van de Walle (Phys. Rev. B 90, 075202), on each method's anharmonic curves. All take HSE06's electron–phonon coupling with the bands within 26 meV of the edge, uncorrected for the cell's charge, and a point charge's Sommerfeld factor at HSE06's harmonic mean mass. That analysis is by our own code. There is no spin–orbit coupling, dispersion term, vibrational entropy or narrowing of the gap by vibrations.", "lab_check": {"result": "This kind missed most of the marks that were set before it was compared with measurements. Only its levels passed. The figures are HSE06's, mostly for Si, Ge and GaN, and no gate oxide or silicon nitride was checked.", "levels": "Passed in HSE06 and DD-r²SCAN, and missed in the other two. 55 of 57 were found, and missed by 0.13 eV on average (10% of the gap), and by up to 0.67. DD-r²SCAN's missed by 0.13, HISS's by 0.18 and r²SCAN's by 0.28. Differences within a host missed by 0.14 eV, which is 90% of their mean size, though those over 0.2 eV had the right sign in 93% of pairs. The only three in oxides (Ga₂O₃ and ZnO) were all about 0.4 eV too shallow (34 to 71% of their depth). HSE06's gaps of GaN and AlN are 8% too narrow, and the other hybrids' 5 to 16% too wide. Oxides' gaps may be further off.", "relaxation_energies": "Missed. 20 were too large by 0.17 eV on average (53% of the measured mean), as an offset and not a factor, and the other hybrids' were larger still. In GaN about 0.07 eV of that comes from how the measured ones are defined. Changes within a host were good to 28%, and those over 0.1 eV had the right sign in 96% of pairs. Ten phonon energies were 37% too low, largely as they leave out the ions beyond the cell.", "light": "Missed. All 16 energies were too low, by 0.45 eV on average (17%; DD-r²SCAN's missed by 12% and HISS's by 11%) and by up to 1.3 in ZnO, though changes over 0.2 eV within a host all had the right sign. Ten widths in GaN were within 11% on average, but their order was unreliable.", "cross_sections": "Missed badly. 30 of 44 got a value. The 16 that release under three times their relaxation energy were off by a median factor of 10, and by up to 10⁵. The other 14 were off by a median factor of about 6,000, and by up to 10¹⁰ or more, nearly all too low, as were all 7 at attractive centres.", "barriers": "Missed. The cross-sections' own had a value for only 11, which missed by 0.02 eV on average, or as much as their size. Of the 16 classical barriers on the curves, 8 were under 0.1 eV, and the rest were 0.12 to 2.3 eV. So a high barrier or a small cross-section here doesn't show that the real capture is slow."}, "known_error": "A random sample, of 69 levels of 25 defects, was repeated in HSE06 in a cell about twice as large, at one k-point. In gaps over 2 eV the levels moved by 0.3% of the gap on average, the relaxation energies by 1.5% of their mean and the barriers by 5% of theirs. In narrower gaps those were 1.3%, 7% and 27%, the last mostly in a few cases. Cross-sections typically moved under twofold, but at worst by over 10⁵ (in Ge). By the later, fuller set of those repeats, about one in nine distances between the minima, and one in seven Huang–Rhys factors, moved by 10% or more. Searching 26 crossings in all coordinates changed their barriers by about 20% of their mean, and lowered 5 by over 0.1 eV. In a small cell, VASP's HSE06 repeated 172 sums of the two relaxation energies to 0.3% of their mean in the wider gaps, and to 0.5% in the narrower. In one more it ended in another electronic state, and was 55% higher. A barrier that rests on an extended curve is rough. Searching 61 defects again, with three times the random moves, found a lower state at 7 of their 183 stable charges (4%).", "definitions": "Q is the mass-weighted distance along the straight line from the higher charge's minimum (x = 0) to the lower's (x = 1). A charge's relaxation energy is its energy at the other's structure above its own minimum. Its phonon energy is from the cell's curvature along Q about that minimum, and its Huang–Rhys factor counts the phonons in its relaxation. A barrier on the curves is the least classical energy at which the two states meet, with the carrier at its band's edge. Tunnelling or a crossing off the line can make a real activation energy far lower, and a repulsive centre's field adds to it. Marcus's is (released − λ)²/4λ, for the mean relaxation energy λ, where the two are within twofold. A capture is inverted if it releases more than the final charge's relaxation energy. Light's energies are vertical ones, between the level and that band's edge. They're given where they lie in the gap and both charges keep the carrier on the defect, and don't show that it glows. A width is at half height, for a Gaussian. It takes one vibration along the line for all those in the cell, and so is narrower than they would give wherever soft and stiff ones both take part. A cross-section is for direct capture by many phonons alone, into one final structure, and is the coefficient over √(3kT/m), with the density-of-states mass. It leaves out capture through excited or hydrogen-like states, other vibrations, Auger capture and light, so a real one can be far larger. The carrier is taken to be in its band, though many oxides trap holes by themselves. A host's atom between the sites, with an empty site beside it, has sometimes just swung aside by about 1 Å, with its bonds whole. A small v is a vacancy.", "notes_with_values_in_HSE06_unless_they_name_another_method": ["Some of these results are doubtful; see the notes after them."], "band_gap_eV": {"HSE06": 3.21, "DD-r²SCAN": 3.69, "HISS": 4.06, "r²SCAN": 2.36}, "level_above_valence_band_eV": {"HSE06": 0.85, "DD-r²SCAN": 1.16, "HISS": 1.35, "r²SCAN": 0.24}, "distance_between_the_minima_u½Å": {"HSE06": 1.87, "DD-r²SCAN": 1.89, "HISS": 1.91, "r²SCAN": 1.34}, "longest_move_of_an_atom_Å": {"HSE06": 0.19, "DD-r²SCAN": 0.18, "HISS": 0.16, "r²SCAN": 0.09}, "part_of_each_relaxation_energy_from_ions_beyond_the_cell_eV": 0.14, "states": [{"charge": 1, "net_spin_μB": 1, "structure_in_HSE06": "One O lies on a 4-fold site of N, with 3 Ga at 1.91 to 1.92 Å. A 4-fold site of Ga is empty, 2.16 Å from the O.", "relaxation_energy_eV": {"HSE06": 0.61, "DD-r²SCAN": 0.65, "HISS": 0.73, "r²SCAN": 0.34}, "phonon_energy_meV": {"HSE06": 34, "DD-r²SCAN": 35, "HISS": 37, "r²SCAN": 31}, "Huang_Rhys_factor": {"HSE06": 15.0, "DD-r²SCAN": 16.0, "HISS": 18.0, "r²SCAN": 7.9}}, {"charge": 0, "net_spin_μB": 2, "structure_in_HSE06": "One O lies on a 4-fold site of N, with 3 Ga at 1.90 Å. A 4-fold site of Ga is empty, 2.21 Å from the O.", "relaxation_energy_eV": {"HISS": 0.72, "r²SCAN": 0.35}, "phonon_energy_meV": {"HSE06": 32, "DD-r²SCAN": 34, "HISS": 38, "r²SCAN": 31}, "Huang_Rhys_factor": {"HSE06": 12.0, "DD-r²SCAN": 13.0, "HISS": 17.0, "r²SCAN": 8.2}}], "electron_capture": {"reaction": "O_N–v_Ga(+1) + e⁻ → O_N–v_Ga(0)", "centre": "attractive", "energy_released_eV": {"HSE06": 2.36, "DD-r²SCAN": 2.53, "HISS": 2.71, "r²SCAN": 2.13}, "barrier_rests_on_an_extended_curve_in": "HSE06, DD-r²SCAN and HISS", "barrier_on_the_curves_eV": {"HSE06": "1.1 to 2.2, by whether the extension is straight or follows the carrier's eigenvalue, whose 1.1 is usually the nearer", "DD-r²SCAN": "1.2 to 1.9, by whether the extension is straight or follows the carrier's eigenvalue, whose 1.2 is usually the nearer"}, "Marcus's_barrier_eV": {"HSE06": 1.54, "DD-r²SCAN": 1.56, "HISS": 1.35, "r²SCAN": 2.32}, "emitted_light_eV": {"HSE06": 1.89, "DD-r²SCAN": 1.99, "HISS": 1.99, "r²SCAN": 1.78}, "its_width_at_0_K_eV": {"HISS": 0.41, "r²SCAN": 0.33}, "absorbed_light_that_frees_the_carrier_eV": {"HSE06": 2.97, "DD-r²SCAN": 3.19, "HISS": 3.44}, "no_cross_section": "No usable electron–phonon coupling was obtained."}, "hole_capture": {"reaction": "O_N–v_Ga(0) + h⁺ → O_N–v_Ga(+1)", "centre": "neutral", "energy_released_eV": {"HSE06": 0.85, "DD-r²SCAN": 1.16, "HISS": 1.35, "r²SCAN": 0.24}, "barrier_rests_on_an_extended_curve_in": "HSE06", "barrier_on_the_curves_eV": {"HSE06": 0.02, "r²SCAN": 0.01}, "Marcus's_barrier_eV": {"HSE06": 0.05, "DD-r²SCAN": 0.13, "HISS": 0.13, "r²SCAN": 0.01}, "emitted_light_eV": {"HSE06": 0.24, "DD-r²SCAN": 0.5, "HISS": 0.62}, "its_width_at_0_K_eV": {"HISS": 0.44}, "absorbed_light_that_frees_the_carrier_eV": {"HSE06": 1.32, "DD-r²SCAN": 1.7, "HISS": 2.07, "r²SCAN": 0.59}, "no_cross_section": "No usable electron–phonon coupling was obtained."}, "agreement_between_methods": {"the_level_lies": {"in the gap's lower half": "HSE06, DD-r²SCAN, HISS and r²SCAN"}, "the_lower_barrier_on_the_curves_is": {"the hole's": "HISS and r²SCAN"}, "the_electron's_capture_is": {"inverted": "HSE06, DD-r²SCAN, HISS and r²SCAN"}, "the_hole's_capture_is": {"inverted": "HSE06, DD-r²SCAN and HISS", "not inverted": "r²SCAN"}, "range_of_λ_among_the_hybrids_as_percent_of_its_mean": 30}, "atoms_in_HSE06": {"orbital_that_takes_the_carrier": "By Löwdin's projections at x = 0.5 and one k-point, which can make like atoms differ, it has 77% on N3 (mostly p), and 3% on the half of the atoms that is furthest from the defect.", "bonds_and_near_distances_that_change_most_Å_from_+1_to_0": ["N3–N2 3.596 → 3.438", "N3–N1 3.596 → 3.438", "N3–O1 3.567 → 3.466", "N3–Ga5 1.936 → 1.872", "Ga6–N3 1.936 → 1.872", "N3–Ga4 1.936 → 1.876", "N4–Ga4 1.951 → 1.988", "Ga5–N5 1.950 → 1.986", "Ga6–N6 1.950 → 1.986"], "shortest_distances_between_a_vacancy's_neighbours_Å": ["N–O 3.57 → 3.47 (3.18 in the perfect crystal)", "N–N 3.60 → 3.44 (3.18 in the perfect crystal)", "N–N 3.60 → 3.44 (3.18 in the perfect crystal)", "N–O 3.58 → 3.61 (3.18 in the perfect crystal)", "N–O 3.58 → 3.61 (3.18 in the perfect crystal)", "N–N 3.62 → 3.60 (3.18 in the perfect crystal)"], "columns": "atom | place at x = 0, in Å from the defect's middle | move to x = 1, in Å | moments at x = 0 and 1, in μB | Bader charges likewise", "nearest_atoms": ["O1 | 0.00 1.02 -0.35 | 0.00 0.04 -0.03 | 0.00 0.00 | -1.35 -1.35", "Ga1 | -1.61 1.77 0.35 | 0.00 -0.01 0.01 | 0.00 0.00 | 1.75 1.75", "Ga2 | 1.61 1.77 0.35 | 0.00 -0.01 0.01 | 0.00 0.00 | 1.75 1.75", "Ga3 | 0.00 0.84 -2.26 | 0.00 0.01 -0.01 | 0.00 0.00 | 1.75 1.75", "N1 | -1.81 -2.07 -0.36 | 0.01 0.00 0.00 | 0.77 0.74 | -1.21 -1.23", "N2 | 1.81 -2.07 -0.36 | -0.01 0.00 0.00 | 0.77 0.74 | -1.21 -1.23", "N3 | 0.00 -1.03 2.57 | 0.00 -0.01 -0.19 | -0.75 0.11 | -1.22 -1.62", "Ga4 | 0.00 0.86 2.95 | 0.00 -0.11 -0.04 | -0.03 0.01 | 1.70 1.69", "Ga5 | -1.65 -1.98 2.96 | 0.09 0.05 -0.04 | -0.02 0.00 | 1.70 1.69", "Ga6 | 1.64 -1.98 2.96 | -0.09 0.05 -0.04 | -0.02 0.00 | 1.70 1.69", "N4 | 0.00 0.82 4.90 | 0.00 0.00 -0.01 | -0.03 0.01 | -1.67 -1.69", "N5 | -1.60 -1.95 4.91 | -0.01 0.00 0.00 | -0.04 0.00 | -1.67 -1.69", "N6 | 1.60 -1.95 4.91 | 0.01 0.00 0.00 | -0.04 0.00 | -1.67 -1.69"]}, "curves_in_HSE06": {"columns": "x | Q in u½Å | the cell's energy in eV above its own minimum, of O_N–v_Ga(+1) | of O_N–v_Ga(0). Brackets mark a point that the curve leaves out, as one charge's electrons are changing their state there or before it, and a dash one that wasn't obtained.", "points": ["-2.34 | -4.38 | 2.591 | (3.399)", "-1.71 | -3.20 | 1.395 | (2.111)", "-1.12 | -2.09 | 0.599 | (1.220)", "-0.54 | -1.01 | 0.141 | (0.648)", "0.00 | 0.00 | 0.000 | (0.324)", "0.25 | 0.47 | 0.030 | 0.205", "0.50 | 0.93 | 0.119 | 0.099", "0.75 | 1.40 | 0.265 | 0.026", "1.00 | 1.87 | 0.466 | 0.000", "1.59 | 2.96 | (1.104) | 0.155", "2.15 | 4.01 | (1.664) | 0.605", "2.73 | 5.11 | – | 1.399", "3.36 | 6.28 | – | 2.597"]}, "host_crystal": {"primitive_cell_Å": ["3.1839 0.0000 0.0000", "-1.5920 2.7574 0.0000", "0.0000 0.0000 5.1846"], "supercell_matrix": [[3, -1, 1], [-2, -3, 2], [1, -2, -2]], "nearest_image_Å": 12.6, "means_over_directions_in_r²SCAN": {"optical_permittivity": 5.43, "static_permittivity": 9.95, "mean_longitudinal_optical_phonon_meV": 91}, "masses_of_one_band_and_valley_in_HSE06": {"electron": {"density_of_states": 0.2, "harmonic_mean": 0.2}, "hole": {"density_of_states": 1.4, "harmonic_mean": 0.51}}}, "notes_on_the_results": {"notes_with_values_in_HSE06_unless_they_name_another_method": ["In the search for starts O_N–v_Ga(+1) had another spin within 0.1 eV, so its spin is undecided.", "O_N–v_Ga(+1) has opposed moments, and may be a broken-symmetry stand-in for its true spin state.", "In the search for starts O_N–v_Ga(0) had another spin within 0.1 eV, so its spin is undecided.", "In HSE06, DD-r²SCAN and HISS O_N–v_Ga(0) changes its electronic state on the way to the conduction band, probably as its remaining hole hops to the carrier's atom. Its curve is extended from before that change."]}, "run_times": ["HSE06 relaxation and search for lower electronic states in our DFT code, 3 runs (155 atoms): 22 to 44 s each on one H100.", "HSE06 in our DFT code: both charges' relaxations, the points of both curves, and the searches for lower electronic states (155 atoms): 226 s on one H100.", "HSE06 relaxation of the perfect supercell, and band edges in the primitive cell, in our DFT code (156 atoms): 16 s on one H200.", "HSE06 electron–phonon couplings with the band edges in our DFT code (155 atoms): 168 s on one H100.", "DD-r²SCAN in our DFT code: both charges' relaxations, the points of both curves, and the searches for lower electronic states (155 atoms): 305 s on one H100.", "DD-r²SCAN relaxation of the perfect supercell, and band edges in the primitive cell, in our DFT code (156 atoms): 14 s on one H200.", "HISS in our DFT code: both charges' relaxations, the points of both curves, and the searches for lower electronic states (155 atoms): 284 s on one H100.", "HISS relaxation of the perfect supercell, and band edges in the primitive cell, in our DFT code (156 atoms): 27 s on one H200.", "r²SCAN in our DFT code: both charges' relaxations, the points of both curves, and the searches for lower electronic states (155 atoms): 1,302 s on 32 vCPUs (AMD EPYC 9755).", "r²SCAN relaxation of the perfect supercell, and band edges in the primitive cell, in our DFT code (156 atoms): 72 s on 32 vCPUs (Intel Xeon)."]}